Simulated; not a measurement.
{"formula": "BaZn2Si2O7", "space_group": "Cmcm", "property": "surface energy and band edges", "of": {"face": "(0 0 1)", "termination": "half a plane of Zn, with 2 O at 0.30 Å beneath it as cut"}, "method": {"name": "r²SCAN on a slab, with HSE06 for the band edges that are marked so", "program": "dft", "known_error": "In our tests on ten faces, ionisation energies were on average 0.4 eV off in HSE06 and 0.8 in r²SCAN, and up to 1.1 and 1.7 too low (MgO), and seven faces' affinities 0.3 and 0.4 eV off on average, and up to 0.9 and 1.2; the surface energy is untested."}, "notes": ["The band edges are the crystal's own, and leave out the face's states in the gap.", "The cut leaves half of one plane on each side, and a face that ends in a whole plane can have very different values.", "The slab is bare and stoichiometric. A learned potential (PET-OMat) chose its cut and starting positions, from which r²SCAN relaxed it, with its middle held. A reconstruction may have been missed.", "The remaining notes are on the crystal's structure and ground state.", "The gap in r²SCAN is typically 20 to 30% too narrow, by our tests."], "caution": "Some of these results are doubtful; see the notes after them.", "values": {"surface_energy_J_per_m2": 1.0, "ionisation_energy_eV": 6.39, "electron_affinity_eV": 2.37, "ionisation_energy_hse06_eV": 7.24, "electron_affinity_hse06_eV": 1.97, "gap_at_face_eV": 3.9, "empty_surface_states_below_conduction_bottom_eV": 0.12, "tensile_surface_stress_averaged_over_directions_N_per_m": 1.0, "outer_atoms_move_out_from_slab_middle_A": {"Zn": -0.35}}, "structure": {"cell": {"a": 12.96, "b": 7.838, "c": 6.625}, "sites": [["Ba", "4c", 0, 0.2335, 0.25], ["Zn", "8e", 0.2747, 0, 0], ["Si", "8g", 0.1187, 0.7962, 0.25], ["O", "4c", 0, 0.881, 0.25], ["O", "8g", 0.1929, 0.9663, 0.25], ["O", "16h", 0.1317, 0.3104, 0.5445]], "relaxed_in": "r²SCAN", "starting_structure": "a calculated one from the Materials Project", "slab": {"atoms": 72, "thickness_A": 19.9, "surface_cell": {"a": 7.57, "b": 7.57, "gamma": 117.7}}}, "ground_state": {"method": "r²SCAN", "program": "dft", "energy_above_hull_meV_per_atom": 0, "magnetic_order": "none"}, "notes_on_the_results": {"notes": ["Relaxing moves O atoms by up to 1.3 Å, so the values are of a face that has rearranged, and may no longer end as it was cut.", "The surface stress isn't converged with thickness: a thinner slab gives 1.5 N/m.", "The cut breaks 7.9 Ba–O (2.66 Å) and 7.9 Zn–O (1.94 to 1.98 Å) bonds per nm², for the two new faces together.", "The remaining notes are on the crystal's structure and ground state.", "The crystal's relaxation began in space group Cmc2_1 with 24 atoms in the primitive cell, and ended within 0.03 Å of the higher symmetry of space group Cmcm."]}, "run_times": {"this_property": ["The learned potential PET-OMat, first guess at the structure, which DFT may not use (24 atoms): 11 s on 4 vCPUs (AMD EPYC).", "The learned potential PET-OMat, screening and relaxations of candidate slabs, 3 runs (at most 128 atoms): from 1.9 min (1 face) to 11 min (13 faces) on 16 vCPUs (Intel Xeon), summing to 17 min.", "r²SCAN relaxation in a fixed cell, 6 runs (cell with vacuum): from 24 s (48 atoms, 9 k-points, 5 steps) to 1.7 min (120 atoms, 6 k-points, 7 steps) on 16 vCPUs (AMD EPYC), summing to 5.2 min.", "r²SCAN single point, 8 runs (cell with vacuum): from 12 s (48 atoms, 4 k-points) to 51 s (120 atoms, 6 k-points) on 16 vCPUs (AMD EPYC), summing to 3.5 min.", "r²SCAN single point, 4 runs: from 16 s (24 atoms, 36 k-points) to 48 s (48 atoms, 4 k-points, cell with vacuum) on 4 vCPUs (AMD EPYC), summing to 1.7 min.", "r²SCAN single point with band energies, 3 runs (cell with vacuum): from 45 s (72 atoms, 9 k-points, bands at 20 k-points) to 1.7 min (120 atoms, 6 k-points, bands at 17 k-points) on 16 vCPUs (AMD EPYC), summing to 3.6 min.", "r²SCAN single point with band energies, 2 runs (24 atoms, bands at 1 k-point): 11 s (3×3×3 k-mesh) and 15 s (36 k-points) on 4 vCPUs (AMD EPYC).", "HSE06 single point with band energies (24 atoms, 3×3×3 k-mesh, bands at 1 k-point): 18 s on 16 vCPUs (AMD EPYC).", "HSE06 single point, 3 runs (4 k-points, cell with vacuum): from 6.8 min (48 atoms) to 2.0 h (72 atoms) on 16 vCPUs (AMD EPYC), summing to 2.3 h.", "Together these used 45 vCPU-hours.", "These runs were for 3 cuts of its faces together."]}}